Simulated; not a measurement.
{"formula": "Pd2Pt3Al2", "space_group": "C2/m", "property": "plasma frequency and Fermi velocity", "method": {"name": "r²SCAN", "program": "The DFT code and BoltzTraP2 26.3.1", "known_error": "In our tests on 28 metals, its plasma frequencies missed the measured ones by 13% in the median and were mostly too high, most of all in the magnets Fe and FeSn, at 1.7 and 2.6 times the measured."}, "notes": ["BoltzTraP2 interpolated the bands from 1418 irreducible k-points. The sums over the Fermi surface are at 300 K, without spin–orbit coupling. The plasma frequency is Drude's, unscreened. All electrons are taken to have one mean free path λ, which isn't calculated. Correlations that make electrons heavier are left out."], "structure": {"cell": {"a": 8.507, "b": 3.913, "c": 6.472, "beta": 104.77}, "sites": [["Pd", "4i", 0.3911, 0, 0.241], ["Pt", "2a", 0, 0, 0], ["Pt", "4i", 0.1319, 0, 0.4318], ["Al", "4i", 0.3118, 0, 0.8185]], "relaxed_in": "r²SCAN", "starting_structure": "a calculated one from the Alexandria database"}, "values": {"plasma_frequency_eV": 4.86, "rms_fermi_velocity_1e5_m_per_s": 5.48, "resistivity_times_mean_free_path_1e-16_ohm_m2": 12.5, "lowest_plasma_frequency_eV": 4.54, "highest_plasma_frequency_eV": 5.14, "resistivity_times_mean_free_path_along_best_axis_1e-16_ohm_m2": 11.6, "resistivity_times_mean_free_path_along_worst_axis_1e-16_ohm_m2": 13.1}, "ground_state": {"method": "r²SCAN", "program": "dft", "energy_above_hull_meV_per_atom": 97, "magnetic_order": "none"}, "notes_on_the_results": {"notes": ["The plasma frequency is 5.14 eV along [10−1], 4.87 at 15° from [101] and 4.54 along b, with a root mean square of 4.86. On their own k-mesh, these sums have 0.45 states per eV and atom at the Fermi level.", "The resistivity times λ is 11.6 × 10⁻¹⁶ Ω m² at 2° from [10−1], 13.0 at 14° from [101] and 13.1 along b, with a harmonic mean of 12.5."]}, "run_times": {"this_property": ["r²SCAN single point with band energies, 5 runs (7 atoms, 450 k-points): from 13 s (bands at 199 k-points) to 28 s (bands at 1,418 k-points) on 16 vCPUs (Intel Xeon), summing to 83 s.", "BoltzTraP2, band interpolation and Boltzmann transport, 3 runs (7 atoms): from 9 s (4 bands, 199 irreducible k-points) to 16 s (5 bands, 1,418 irreducible k-points) on 4 vCPUs (Intel Xeon), summing to 35 s.", "Together these used 24 vCPU-minutes."]}}